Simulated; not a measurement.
{"formula": "Bi6Ti3TeO18", "space_group": "P1", "property": "electric field gradients and quadrupole couplings", "method": {"name": "r²SCAN", "program": "dft", "known_error": "In our tests on 74 crystals, 83 quadrupole couplings of various elements lay typically 10% from the measured ones, and within 25% four times in five, though small ones can be far off."}, "notes": ["The gradients are for atoms at rest. Vzz is the tensor's principal value of largest size. A coupling is the size of eQVzz/h, for the isotope's tabulated quadrupole moment Q (Stone, IAEA, INDC(NDS)-0833, 2021, and for Bi arXiv:2503.19488). A site's number counts its element's sites in the structure's order. The gradients are calculated with harder PAW data than usual, which can change the gradients at elements other than Bi by about a tenth.", "Spin–orbit coupling is left out, which can move the gradients at and beside Bi and Te. In our tests it moved some heavy elements' by next to nothing, and Bi's in Bi₂Se₃ by over half."], "caution": "Some of these results are doubtful; see the notes after them.", "values": {"sites": {"Bi1": {"Vzz_1e21_V_per_m2": -41.1, "asymmetry": 0.32, "Vzz_axis": "at 27° to its shortest bond (to O)", "isotope": "209Bi", "quadrupole_coupling_size_MHz": 420, "highest_NQR_line_MHz": 69.3}, "Bi2": {"Vzz_1e21_V_per_m2": -33.7, "asymmetry": 0.25, "Vzz_axis": "at 15° to its shortest bond (to O)", "isotope": "209Bi", "quadrupole_coupling_size_MHz": 344, "highest_NQR_line_MHz": 57.0}, "Bi3": {"Vzz_1e21_V_per_m2": -37.6, "asymmetry": 0.06, "Vzz_axis": "at 22° to its shortest bond (to O)", "isotope": "209Bi", "quadrupole_coupling_size_MHz": 383, "highest_NQR_line_MHz": 63.9}, "Bi4": {"Vzz_1e21_V_per_m2": -35.9, "asymmetry": 0.38, "Vzz_axis": "at 37° to its shortest bond (to O)", "isotope": "209Bi", "quadrupole_coupling_size_MHz": 366, "highest_NQR_line_MHz": 60.3}, "Bi5": {"Vzz_1e21_V_per_m2": -34.6, "asymmetry": 0.42, "Vzz_axis": "at 19° to its shortest bond (to O)", "isotope": "209Bi", "quadrupole_coupling_size_MHz": 353, "highest_NQR_line_MHz": 58.0}, "Bi6": {"Vzz_1e21_V_per_m2": -24.4, "asymmetry": 0.96, "Vzz_axis": "at 35° to its shortest bond (to O)", "isotope": "209Bi", "quadrupole_coupling_size_MHz": 249, "highest_NQR_line_MHz": 38.3}, "Ti1": {"Vzz_1e21_V_per_m2": -4.25, "asymmetry": 0.47, "isotope": "49Ti", "quadrupole_coupling_size_MHz": 25.4, "highest_NQR_line_MHz": 5.32}, "Ti2": {"Vzz_1e21_V_per_m2": 1.68, "asymmetry": 0.06, "isotope": "49Ti", "quadrupole_coupling_size_MHz": 10.0, "highest_NQR_line_MHz": 2.15}, "Ti3": {"Vzz_1e21_V_per_m2": 2.07, "asymmetry": 0.92, "isotope": "49Ti", "quadrupole_coupling_size_MHz": 12.4, "highest_NQR_line_MHz": 2.41}, "Te": {"Vzz_1e21_V_per_m2": -5.0, "asymmetry": 0.32}, "O1": {"Vzz_1e21_V_per_m2": -2.09, "asymmetry": 0.97, "isotope": "17O", "quadrupole_coupling_size_MHz": 1.29, "highest_NQR_line_MHz": 0.344}, "O2": {"Vzz_1e21_V_per_m2": -1.4, "asymmetry": 0.55, "isotope": "17O", "quadrupole_coupling_size_MHz": 0.868, "highest_NQR_line_MHz": 0.247}, "O3": {"Vzz_1e21_V_per_m2": -1.51, "asymmetry": 0.89, "isotope": "17O", "quadrupole_coupling_size_MHz": 0.936, "highest_NQR_line_MHz": 0.252}, "O4": {"Vzz_1e21_V_per_m2": -3.56, "asymmetry": 0.34, "isotope": "17O", "quadrupole_coupling_size_MHz": 2.2, "highest_NQR_line_MHz": 0.646}, "O5": {"Vzz_1e21_V_per_m2": -4.03, "asymmetry": 0.52, "isotope": "17O", "quadrupole_coupling_size_MHz": 2.5, "highest_NQR_line_MHz": 0.715}, "O6": {"Vzz_1e21_V_per_m2": 3.39, "asymmetry": 0.64, "isotope": "17O", "quadrupole_coupling_size_MHz": 2.1, "highest_NQR_line_MHz": 0.588}, "O7": {"Vzz_1e21_V_per_m2": 11.7, "asymmetry": 0.1, "isotope": "17O", "quadrupole_coupling_size_MHz": 7.22, "highest_NQR_line_MHz": 2.16}, "O8": {"Vzz_1e21_V_per_m2": -2.14, "asymmetry": 0.12, "isotope": "17O", "quadrupole_coupling_size_MHz": 1.33, "highest_NQR_line_MHz": 0.397}, "O9": {"Vzz_1e21_V_per_m2": 10.2, "asymmetry": 0.12, "isotope": "17O", "quadrupole_coupling_size_MHz": 6.33, "highest_NQR_line_MHz": 1.89}, "O10": {"Vzz_1e21_V_per_m2": -2.94, "asymmetry": 0.23, "isotope": "17O", "quadrupole_coupling_size_MHz": 1.82, "highest_NQR_line_MHz": 0.54}, "O11": {"Vzz_1e21_V_per_m2": -3.82, "asymmetry": 0.35, "isotope": "17O", "quadrupole_coupling_size_MHz": 2.37, "highest_NQR_line_MHz": 0.694}, "O12": {"Vzz_1e21_V_per_m2": 11.0, "asymmetry": 0.14, "isotope": "17O", "quadrupole_coupling_size_MHz": 6.83, "highest_NQR_line_MHz": 2.04}, "O13": {"Vzz_1e21_V_per_m2": 8.28, "asymmetry": 0.52, "isotope": "17O", "quadrupole_coupling_size_MHz": 5.13, "highest_NQR_line_MHz": 1.47}, "O14": {"Vzz_1e21_V_per_m2": 1.98, "asymmetry": 0.88, "isotope": "17O", "quadrupole_coupling_size_MHz": 1.23, "highest_NQR_line_MHz": 0.332}, "O15": {"Vzz_1e21_V_per_m2": 2.11, "asymmetry": 0.6, "isotope": "17O", "quadrupole_coupling_size_MHz": 1.31, "highest_NQR_line_MHz": 0.37}, "O16": {"Vzz_1e21_V_per_m2": 11.2, "asymmetry": 0.14, "isotope": "17O", "quadrupole_coupling_size_MHz": 6.93, "highest_NQR_line_MHz": 2.07}, "O17": {"Vzz_1e21_V_per_m2": -2.06, "asymmetry": 0.28, "isotope": "17O", "quadrupole_coupling_size_MHz": 1.28, "highest_NQR_line_MHz": 0.377}, "O18": {"Vzz_1e21_V_per_m2": 10.0, "asymmetry": 0.06, "isotope": "17O", "quadrupole_coupling_size_MHz": 6.21, "highest_NQR_line_MHz": 1.86}}}, "structure": {"cell": {"a": 5.355, "b": 5.39, "c": 13.001, "alpha": 90.06, "beta": 101.88, "gamma": 90.17}, "sites": [["Bi", "1a", 0, 0, 0], ["Bi", "1a", 0.069, 0.4882, 0.2043], ["Bi", "1a", 0.2771, 0.4822, 0.6084], ["Bi", "1a", 0.4698, 0.5054, 0.0008], ["Bi", "1a", 0.6044, -0.0001, 0.2019], ["Bi", "1a", 0.7654, 0.0079, 0.6141], ["Ti", "1a", 0.1909, 0.0474, 0.4177], ["Ti", "1a", 0.3586, 0.0377, 0.7761], ["Ti", "1a", 0.8703, 0.5439, 0.7802], ["Te", "1a", 0.6909, 0.5577, 0.4242], ["O", "1a", 0.0495, 0.0741, 0.2794], ["O", "1a", 0.0679, 0.281, 0.7287], ["O", "1a", 0.1135, 0.7778, 0.7322], ["O", "1a", 0.2752, 0.2644, 0.098], ["O", "1a", 0.287, 0.7645, 0.0971], ["O", "1a", 0.3372, 0.0809, 0.5824], ["O", "1a", 0.3895, 0.3635, 0.4119], ["O", "1a", 0.3886, 0.0427, 0.9122], ["O", "1a", 0.4837, 0.8557, 0.4077], ["O", "1a", 0.5686, 0.3401, 0.7514], ["O", "1a", 0.6441, 0.84, 0.7543], ["O", "1a", 0.6802, 0.5479, 0.2782], ["O", "1a", 0.6973, 0.5858, 0.5755], ["O", "1a", 0.7744, 0.2676, 0.0978], ["O", "1a", 0.7858, 0.7655, 0.0991], ["O", "1a", 0.9228, 0.287, 0.4628], ["O", "1a", 0.9734, 0.5407, 0.9157], ["O", "1a", 0.9861, 0.7785, 0.452]], "relaxed_in": "r²SCAN", "starting_structure": "a guess, made by putting other elements into another crystal's structure, and relaxing or resizing it with learned potentials"}, "ground_state": {"method": "r²SCAN", "program": "dft", "energy_above_hull_meV_per_atom": 0, "magnetic_order": "none"}, "notes_on_the_results": {"notes": ["By Löwdin's projections, Bi1's p orbital along the axis of Vzz holds 0.62 electrons, and the two across it 0.51 each on average; Bi3's p orbital along the axis of Vzz holds 0.58 electrons, and the two across it 0.50 each on average; Bi4's p orbital along the axis of Vzz holds 0.63 electrons, and the two across it 0.51 each on average. These counts move charge from anions to cations, so they compare only between sites with like neighbours, and to about 0.03 electron. In our tests an imbalance of under 0.2 electron followed the gradient poorly.", "Where the asymmetry is near 1, Vzz's sign and axis say little.", "The remaining notes are on the crystal's structure and ground state.", "Without spin–orbit coupling, a wide gap in r²SCAN of an oxide of Bi is typically within about 10% of the measured edge of absorption."]}, "run_times": {"this_property": ["r²SCAN single point with electric field gradients (28 atoms, 112 k-points, 800 eV cutoff): 2.3 min on 16 vCPUs (AMD EPYC).", "r²SCAN single point (28 atoms, 112 k-points): 43 s on 16 vCPUs (AMD EPYC).", "Together these used 48 vCPU-minutes."]}}